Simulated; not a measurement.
{"what": "The passage of one Re atom through monolayer 1H-WS₂ with two neighbouring empty S columns.", "series": ["Metals through monolayer 1H-WS₂ with two neighbouring empty S columns (the metal changes)", "Re through openings in monolayer 1H-WS₂ (the opening changes)"], "method": "Plane-wave PAW DFT in our DFT code, with a smooth cutoff about 420 eV, Gaussian smearing of 0.01 eV, a dipole correction and a search for lower electronic states at each minimum and top. Structures, and every value that names no other method, are from r²SCAN+rVV10 on Γ alone, at its own lattice constant. The values of HSE06+rVV10, rev-vdW-DF2, RPBE are single points at those structures, and not their own minima or saddles. HSE06's rVV10 has our DFT code's own fitted damping. RPBE has no dispersion. Each value under energies includes the change that r²SCAN+rVV10 gave on a Γ-centred 3×3 k-mesh. The periodic cell is neutral, with one guest, and the sheet free-standing, with no substrate, metal film or field. Energies are static, with no zero-point or thermal terms, and with collinear spin and no spin–orbit coupling.", "search": "The learned potential PET-MAD-S 1.6 proposed the structures: it dropped the atom on up to ten spots of each face (or of one, where they're alike) and put it at 16 random places in the sheet, all within 3.0 Å of the defect's middle, and relaxed 14 ways through, of which 3 had their minima relaxed in DFT. The minima and tops given here were then relaxed in r²SCAN+rVV10, with every atom free and the cell fixed, the tops by a climbing elastic band. The atom was also dropped into the widest channel in r²SCAN+rVV10 itself. The path is the lowest over all those hops, which may be joined through copies by symmetry. Hops that looked far lower than the highest weren't climbed. No search was made for a path on which one of the sheet's atoms goes on in the guest's place, so a lower route may exist. The landings and the path were chosen on the coarser k-mesh. In choosing the deepest minimum, two more within 0.15 eV of the lowest were also compared on the finer one.", "lab_check": "The barriers are unchecked, as we found no measured one for a metal's passage through a known opening. Against related measurements, mostly on supported sheets or bulk crystals, r²SCAN+rVV10 missed two of our marks. Taking a top under the free atom's energy plus 0.3 eV as passable, it gave 4 of 5 reported outcomes (3 of them inferred with DFT's help), but not the only one that was blocked, Au at bilayer silica. For K on graphene it gave a binding 46% (0.46 eV) stronger, and a height just over 7% lower, than those on graphite, against marks of 25% and 7%. It met our marks on 6 bond lengths in graphene's holes (1.2% off on average; 4 are EXAFS fits of N-doped carbon powders) and on adatoms' sites and magnetism (5 of 6 right, but not Co's site).", "known_errors": "The search can miss a lower path or minimum. A second one, with other random starts and twice the effort, moved 5 of 58 random cases' barriers by over 0.1 eV: one down by 0.4 eV (53%), and four up by 8 to 14%. Another learned potential led DFT to a barrier over 0.1 eV lower in 2 of 27 (by 4 to 5%), and to such a deeper minimum in 1 of 28 (by 7% of its binding). Cells about twice as large moved 10 barriers by 0.05 eV on average (1.5% of their mean, but 45% of the smallest), and their binding energies by up to 7%, though the cases that depend most on the k-mesh weren't among them. In 4 cases VASP, on the same structures, differed by up to 0.02 eV in the barrier (at most 8%) and up to 0.13 eV in the binding energy (29% of that one).", "definitions": "A minimum counts if the guest has pulled none of the sheet's atoms from its place and lies within 3.8 Å of the defect's axis, or else only where no other was found. A landing is the lowest such one that an atom dropped from that side relaxed into, which can lie within the sheet, or at which the proposed paths stopped at over 2.1 Å from the middle on that side, if the way from there has the same top. A barrier is the path's top over that landing, so it leaves out the energy to get away again afterwards. The binding energy is the free atom's and the empty sheet's, less that of the deepest minimum that counts, which needn't lie on the path. A height is over the sheet's middle plane, as that lies about the atom. The solid metal is hcp Re.", "empty_sheet": {"cell": "W27S50", "unstrained_lattice_constant_A": 3.17, "faces_are_alike": true, "widest_straight_channel_radius_to_the_nuclei_A": 1.65, "cell_moment_muB": {"r²SCAN+rVV10": 0.0, "HSE06+rVV10": 0.0, "rev-vdW-DF2": 0.0, "RPBE": 0.0}, "highest_filled_and_lowest_empty_level_from_the_upper_vacuum_eV": {"r²SCAN+rVV10": [-5.85, -5.03], "HSE06+rVV10": [-6.12, -4.89]}, "about": "This is the lowest form that was found from starts near the plain cut. One whose atoms have hopped to other sites could be lower.", "largest_move_as_the_opening_relaxed_A": 0.28}, "free_atom_moment_muB": {"r²SCAN+rVV10": 5.0, "HSE06+rVV10": 5.0, "rev-vdW-DF2": 5.0, "RPBE": 5.0}, "outcome": "A trap lies on the path, out of which the atom has to climb about 1.7 eV in r²SCAN+rVV10, more than the barrier from above. In r²SCAN+rVV10 the opening holds the atom 4.1 eV more tightly than the perfect sheet does, so getting away costs more than passing. In its deepest minimum the guest has taken the site of one W, which it has pushed 1.8 Å away. That minimum still counts, as that atom keeps at least half of its bonds.", "energies": {"barrier_from_above_eV": {"HSE06+rVV10": 1.54, "rev-vdW-DF2": 1.67, "RPBE": 1.63}, "binding_energy_eV": {"r²SCAN+rVV10": 5.25, "HSE06+rVV10": 5.07, "rev-vdW-DF2": 5.36, "RPBE": 4.17}, "top_over_the_free_atom_eV": {"r²SCAN+rVV10": -3.45, "HSE06+rVV10": -3.33, "rev-vdW-DF2": -3.47, "RPBE": -2.29}, "top_over_the_deepest_minimum_eV": {"HSE06+rVV10": 1.74, "rev-vdW-DF2": 1.89, "RPBE": 1.88}, "deepest_minimum_over_the_solid_metal_eV": {"r²SCAN+rVV10": 2.71}, "top_over_the_solid_metal_eV": {"r²SCAN+rVV10": 4.51}, "deepest_minimum_over_an_adatom_on_the_perfect_sheet_eV": {"r²SCAN+rVV10": -4.1, "HSE06+rVV10": -4.24, "rev-vdW-DF2": -4.01, "RPBE": -3.73}, "top_over_an_adatom_on_the_perfect_sheet_eV": {"r²SCAN+rVV10": -2.3, "HSE06+rVV10": -2.5, "rev-vdW-DF2": -2.12, "RPBE": -1.85}}, "landing_from_above": {"height_A": 1.48, "nearest_neighbours_A": {"W": [2.35, 2.44, 2.68, 3.25], "S": [2.39, 2.68]}, "guest_hirshfeld_moment_muB": 0.8, "guest_bader_charge_e": -0.06, "largest_move_of_a_sheet_atom_A": 0.38, "cell_moment_muB": {"r²SCAN+rVV10": 1.0, "HSE06+rVV10": 1.0, "rev-vdW-DF2": 1.0, "RPBE": 1.0}, "highest_filled_and_lowest_empty_level_from_the_upper_vacuum_eV": {"r²SCAN+rVV10": [-5.16, -4.63], "HSE06+rVV10": [-5.49, -4.46]}}, "deepest_minimum": {"height_A": 0.39, "nearest_neighbours_A": {"S": [2.33, 2.38], "W": [2.46, 2.47, 2.69, 2.88]}, "guest_hirshfeld_moment_muB": 0.44, "guest_bader_charge_e": 0.08, "sheet_bonds_opened": ["S–W from 2.31 to 4.24 Å"], "sheet_bonds_made": ["S–W from 3.65 to 2.52 Å"], "largest_move_of_a_sheet_atom_A": 1.8, "cell_moment_muB": {"r²SCAN+rVV10": 1.0, "HSE06+rVV10": 1.0, "rev-vdW-DF2": 1.0, "RPBE": 1.0}, "highest_filled_and_lowest_empty_level_from_the_upper_vacuum_eV": {"r²SCAN+rVV10": [-5.3, -4.76], "HSE06+rVV10": [-5.58, -4.65]}}, "top_of_the_path": {"nearest_neighbours_A": {"S": [2.4, 2.42, 2.44, 2.58], "W": [2.44, 2.65, 2.67, 2.78]}, "guest_hirshfeld_moment_muB": 0.33, "guest_bader_charge_e": 0.4, "sheet_bonds_opened": ["W–W from 2.84 to 4.24 Å", "S–W from 2.31 to 2.94 Å", "S–W from 2.51 to 4.06 Å"], "sheet_bonds_made": ["S–W from 3.65 to 2.44 Å", "S–W from 3.93 to 2.48 Å"], "largest_move_of_a_sheet_atom_A": 1.88, "cell_moment_muB": {"r²SCAN+rVV10": 1.0, "HSE06+rVV10": 1.0, "rev-vdW-DF2": 1.0, "RPBE": 1.0}, "highest_filled_and_lowest_empty_level_from_the_upper_vacuum_eV": {"r²SCAN+rVV10": [-5.55, -5.15], "HSE06+rVV10": [-5.85, -5.01]}, "energy_of_bending_the_sheet_alone_eV": 5.2}, "path": {"about": "From above to below, in r²SCAN+rVV10, without the finer mesh. Energies count from the landing from above, and the images' include the smearing's entropy.", "steps": [{"minimum_eV": 0.0, "height_A": 1.48, "nearest_neighbours_A": {"W": [2.35, 2.44, 2.68, 3.25], "S": [2.39, 2.68]}}, {"hop": "climbed", "top_eV": 0.08, "images_height_A": [1.48, 1.44, 1.4, 1.36, 1.33], "images_eV": [0.0, 0.01, 0.02, 0.08, 0.07], "images_cell_moment_muB": [1.0, 1.0, 1.0, 1.0, 1.0]}, {"minimum_eV": 0.07, "height_A": 1.33, "nearest_neighbours_A": {"W": [2.4, 2.42, 2.56, 3.18], "S": [2.45, 2.65]}}, {"hop": "climbed", "top_eV": 0.09, "images_height_A": [1.33, 1.18, 0.82, 0.71, 0.39], "images_eV": [0.07, -0.06, 0.05, 0.09, -0.23], "images_cell_moment_muB": [1.0, 1.0, 1.0, 1.0, 1.0], "its_dips_relaxed": [{"minimum_eV": -0.07, "height_A": 1.14, "nearest_neighbours_A": {"W": [2.24, 2.47, 2.72, 3.11], "S": [2.36]}}]}, {"minimum_eV": -0.23, "height_A": 0.39, "nearest_neighbours_A": {"S": [2.33, 2.38], "W": [2.46, 2.47, 2.69, 2.88]}}, {"hop": "climbed", "top_eV": 0.06, "images_height_A": [0.39, 0.36, 0.2, 0.06, -0.03], "images_eV": [-0.23, 0.01, -0.07, 0.06, 0.0], "images_cell_moment_muB": [1.0, 1.0, 1.0, 1.0, 1.0], "its_dips_relaxed": [{"minimum_eV": -0.09, "height_A": 0.18, "nearest_neighbours_A": {"S": [2.37, 2.43], "W": [2.44, 2.58, 2.6, 3.02, 3.15]}}]}, {"minimum_eV": 0.0, "height_A": -0.03, "nearest_neighbours_A": {"S": [2.33, 2.44, 2.76], "W": [2.44, 2.58, 2.62, 2.98, 3.17]}}, {"hop": "climbed", "top_eV": 1.51, "images_height_A": [-0.03, -0.14, -0.52, -1.11, -1.36, -1.45, -1.33], "images_eV": [0.0, 1.17, 1.51, 1.16, 0.13, 0.14, 0.07], "images_cell_moment_muB": [1.0, 1.0, 1.0, 1.0, 1.0, 1.0, 1.0]}, {"minimum_eV": 0.07, "height_A": -1.33, "nearest_neighbours_A": {"W": [2.4, 2.42, 2.56, 3.18], "S": [2.45, 2.65]}}, {"hop": "a copy of another by symmetry", "top_eV": 0.08, "images_height_A": [-1.33, -1.36, -1.4, -1.44, -1.48], "images_eV": [0.07, 0.08, 0.02, 0.01, 0.0], "images_cell_moment_muB": [1.0, 1.0, 1.0, 1.0, 1.0]}, {"minimum_eV": 0.0, "height_A": -1.48, "nearest_neighbours_A": {"W": [2.35, 2.44, 2.68, 3.25], "S": [2.39, 2.68]}}], "crosses_this_far_from_the_axis_A": 1.0, "higher_paths_tops_eV": [1.55, 1.55]}, "structures": {"about": "Cartesian positions in Å, from r²SCAN+rVV10, of the guest and of 24 of the sheet's atoms about its way.", "cell": [[14.265, 8.236, 0.0], [-14.265, 8.236, 0.0], [0.0, 0.0, 17.0]], "empty": ["W 2.15 -0.56 0.00", "S 3.81 -1.35 1.55", "S 3.81 -1.35 -1.55", "S -3.83 1.38 1.56", "S -3.83 1.38 -1.56", "W -0.69 -0.40 0.00", "W -2.21 2.18 0.00", "S -2.34 4.01 1.55", "S -2.34 4.01 -1.55", "W 0.59 2.14 0.00", "S 2.17 1.25 1.56", "S 2.17 1.25 -1.56", "W -0.79 4.97 0.00", "S 0.74 3.97 1.55", "S 0.74 3.97 -1.55", "W 3.87 2.24 0.00", "W -2.27 -3.11 0.00", "S -0.72 -4.00 1.56", "S -0.72 -4.00 -1.56", "W 0.79 -3.00 0.00", "S -5.47 -1.34 1.55", "W -3.83 -0.41 0.00", "S -2.14 -1.23 1.59", "S -2.14 -1.23 -1.59"], "landing_from_above": ["Re -1.27 0.86 1.51", "W 2.26 -0.62 0.00", "S 3.88 -1.39 1.57", "S 3.86 -1.38 -1.58", "S -3.90 1.41 1.63", "S -3.90 1.38 -1.52", "W -0.42 -0.66 -0.08", "W -2.37 2.42 -0.01", "S -2.42 4.18 1.56", "S -2.36 4.18 -1.64", "W 0.63 2.14 0.12", "S 2.26 1.23 1.59", "S 2.18 1.23 -1.50", "W -0.83 5.02 0.00", "S 0.71 4.02 1.60", "S 0.71 3.95 -1.50", "W 3.88 2.23 0.01", "W -2.26 -3.15 -0.03", "S -0.70 -4.05 1.54", "S -0.69 -4.05 -1.59", "W 0.87 -3.10 -0.03", "S -5.52 -1.37 1.59", "W -3.90 -0.42 0.07", "S -2.21 -1.34 1.61", "S -2.21 -1.25 -1.54"], "deepest_minimum": ["Re -0.51 -1.08 0.27", "W 2.09 -0.43 0.00", "S 3.76 -1.34 1.54", "S 3.75 -1.36 -1.52", "S -3.76 1.37 1.53", "S -3.82 1.32 -1.57", "W -0.40 0.78 -1.33", "W -2.19 2.26 -0.08", "S -2.31 4.05 1.56", "S -2.33 4.07 -1.58", "W 0.77 2.41 0.06", "S 2.23 1.32 1.60", "S 2.05 1.25 -1.70", "W -0.78 5.04 0.02", "S 0.75 4.19 1.67", "S 0.82 4.15 -1.54", "W 3.85 2.27 0.00", "W -2.37 -3.27 0.07", "S -0.78 -4.18 1.63", "S -0.78 -4.15 -1.53", "W 0.71 -3.22 0.05", "S -5.46 -1.37 1.56", "W -3.80 -0.48 0.02", "S -2.28 -1.45 1.74", "S -2.10 -1.39 -1.47"], "top_of_the_path": ["Re -1.45 0.59 -0.78", "W 2.13 -0.86 -0.12", "S 3.77 -1.40 1.56", "S 3.85 -1.39 -1.58", "S -3.83 1.37 1.53", "S -3.59 1.43 -1.62", "W -0.08 -1.64 -1.28", "W -2.31 2.68 0.15", "S -2.36 4.33 1.80", "S -2.40 4.32 -1.50", "W 0.35 2.39 -0.03", "S 1.99 1.17 1.26", "S 0.72 0.60 -1.85", "W -0.81 5.15 0.10", "S 0.69 4.05 1.65", "S 0.72 4.11 -1.52", "W 3.86 2.26 0.12", "W -2.30 -3.15 -0.20", "S -0.73 -3.97 1.51", "S -0.64 -4.02 -1.71", "W 1.06 -3.35 0.04", "S -5.42 -1.34 1.55", "W -3.94 -0.46 -0.15", "S -1.89 -1.02 0.95", "S -2.51 -1.43 -1.98"]}, "run_times": ["relaxation with r²SCAN+rVV10 in our DFT code (3 atoms): 5 s on 8 vCPUs (AMD EPYC).", "starting structures, relaxed by the learned potential PET-MAD-S 1.6 (77 atoms): 58 s on 4 vCPUs (AMD EPYC).", "r²SCAN+rVV10 relaxations in our DFT code, with searches for lower electronic states, 28 runs (77 to 78 atoms): 67 to 1,512 s each on 16 vCPUs (AMD EPYC, AMD EPYC 9755, Intel Xeon).", "a search for resting places and paths, by the learned potential PET-MAD-S 1.6 (78 atoms): 2,173 s on 8 vCPUs (AMD EPYC).", "r²SCAN+rVV10 climbing elastic band in our DFT code, with a search for lower electronic states at its top, 6 runs (78 atoms): 659 to 4,596 s each on 16 vCPUs (AMD EPYC, Intel Xeon).", "single points in our DFT code, with searches for lower electronic states, by r²SCAN+rVV10, rev-vdW-DF2, RPBE, 7 runs (1 to 78 atoms): 47 to 1,286 s each on 16 vCPUs (AMD EPYC, AMD EPYC 9755, Intel Xeon, Intel Xeon 6975P-C).", "HSE06+rVV10 single point in our DFT code, started from r²SCAN+rVV10's, with searches for lower electronic states, 3 runs (78 atoms): 26 to 35 s each on one H100.", "single points in our DFT code, with searches for lower electronic states, by r²SCAN+rVV10 (77 atoms): 463 s on 16 vCPUs (AMD EPYC 9755).", "HSE06+rVV10 single point in our DFT code, started from r²SCAN+rVV10's, with searches for lower electronic states, 2 runs (1 to 77 atoms): 14 to 35 s each on one H200.", "r²SCAN+rVV10 relaxation of the solid metal in our DFT code (2 atoms): 32 s on 8 vCPUs (AMD EPYC)."]}